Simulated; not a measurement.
{"formula": "ScSI", "space_group": "Pmmn", "property": "the band gap in LAK, TASK, mTASK or HLE17, semilocal stand-ins for a hybrid", "method": {"name": "a meta-GGA made for gaps, starting from the crystal as relaxed in r²SCAN+rVV10", "program": "VASP 6.6.1", "settings": {"functional": "LAK"}, "run_in": "LAK", "in_general": "Each meta-GGA is self-consistent on the ground state's structure and magnetic order, without spin–orbit coupling. Against measured gaps, our mean signed errors for s–p semiconductors and for insulators over 4.5 eV were: TASK +0.1 and −0.5 eV, mTASK +0.4 and +0.5, LAK −0.2 and −2.4, HLE17 −0.3 and −1.7, and r²SCAN −0.6 and −2.5. All were low for oxides with empty d shells, and TASK averaged −0.7 in oxides and fluorides. VASP gives the levels, and our own scripts find the band edges. Any check in GPAW calls Libxc through a wrapper of our own for LAK and HLE17, and makes some of its PAW files afresh."}, "structure": {"origin_choice": 2, "cell": {"a": 3.901, "b": 5.07, "c": 8.939}, "sites": [["Sc", "2a", 0.25, 0.25, 0.1122], ["S", "2b", 0.25, 0.75, 0.0767], ["I", "2b", 0.25, 0.75, 0.6512]], "relaxed_in": "r²SCAN+rVV10", "starting_structure": "a calculated one, made by putting other elements into a structure from the Materials Project or the Crystallography Open Database and relaxing it with the learned potential PET-OMat"}, "values": {"band_gap_in_LAK_in_eV": 2.17, "excess_of_the_least_direct_gap_over_the_band_gap_in_LAK_in_eV": 0.06}, "notes_on_the_results": {"notes": ["Band gap in LAK, by VASP, on the structure that r²SCAN+rVV10 gave: 2.17 eV, indirect, from Γ to a point near k = (0.2, 0, 0.5). The least direct gap is 2.22 eV, at Γ. Here k is in the reciprocal axes of the conventional cell.", "Band gap in r²SCAN+rVV10 itself, by our DFT code in the ground state: 1.99 eV, indirect, from Γ to a point near k = (0.17, 0, 0.5)."]}, "run_times": {"this_calculation": ["VASP, LAK ground state and band-edge search (6 atoms, 60 k-points): 2.2 min on 16 vCPUs (AMD EPYC)."]}}